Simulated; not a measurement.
{"formula": "KNa2YBr6", "space_group": "R3", "property": "Bader charges", "method": {"name": "r²SCAN+rVV10, with Bader's analysis of the density", "program": "our DFT code", "known_error": "In our tests on over 100 crystals, our DFT code's and VASP's mean charges of an element differed by 0.01 e in the median, and by about 0.3 e at most, in perchlorates, where our DFT code's match a calculation with all the electrons."}, "notes": ["A Bader charge is not an oxidation state: in a salt it's usually smaller, and in an alloy it also counts how the atoms share the space.", "Our own script averages the atoms' charges, and gives any maximum of the density on a bond between two like atoms of a non-metal or metalloid to those atoms.", "The remaining notes are on the crystal's structure and ground state.", "The gap of a halide in r²SCAN+rVV10 is typically 25 to 35% too narrow, by our tests."], "structure": {"cell": {"a": 7.418, "c": 20.238}, "sites": [["K", "3a", 0, 0, 0], ["Na", "3a", 0, 0, 0.1945], ["Na", "3a", 0, 0, 0.7082], ["Y", "3a", 0, 0, 0.5163], ["Br", "9b", 0.0179, 0.3403, 0.1101], ["Br", "9b", 0.0653, 0.7111, 0.2709]], "relaxed_in": "r²SCAN+rVV10", "starting_structure": "a calculated one from the Alexandria database"}, "values": {"mean_charges_e": {"K": 0.85, "Na": 0.88, "Y": 2.11, "Br": -0.79}, "mean_basin_volumes_Å3": {"K": 21.7, "Na": 9.7, "Y": 14.9, "Br": 43.3}}, "ground_state": {"method": "r²SCAN+rVV10", "program": "our DFT code", "energy_above_hull_meV_per_atom": 26, "magnetic_order": "none"}, "run_times": {"this_property": ["Our DFT code, r²SCAN+rVV10 single point with Bader charges (10 atoms, 5×5×5 k-mesh): 33 s on 4 vCPUs (Intel Xeon)."]}}